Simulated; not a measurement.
{"formula": "KNpV2O8", "space_group": "C2/m", "property": "effective masses", "method": {"name": "r²SCAN without spin–orbit coupling or phonons, as the bare bands' conductivity masses, averaged over each edge's carriers at 300 K", "program": "The DFT code and BoltzTraP2 26.3.1"}, "notes": ["A carrier's mass is the harmonic mean over directions.", "The distance to the next band is the least at one k-point, among the states within 0.1 eV of the edge.", "A density-of-states mass is that of one band with both spins which would hold as many carriers.", "The moments are held in their order, which a real crystal may have lost at 300 K. Another order, even of nearly the same energy, can halve or double a heavy mass.", "Values are capped at 50 mₑ. A heavier mass is only rough, and the interpolation's noise can make it far too light.", "In reality an actinide's 5f bands are much changed by spin–orbit coupling and by correlation, which are left out, so the figures for any edge that is made of them are only a rough guide.", "Coordinates of k are in the reciprocal axes of the conventional cell.", "The remaining notes are on the crystal's structure and ground state.", "A partly filled 5f shell has several states in r²SCAN, and a calculation can end in one that is up to 0.1 eV per atom above the lowest, with another gap and another ranking of the magnetic orders.", "The ground state's moments on neptunium are the spins alone, without the orbital moments that spin–orbit coupling brings. The real moments on neptunium, and their order, may be quite different, or they may vanish.", "r²SCAN puts the filled 5f levels of neptunium too high and the empty ones too low, so the real gap may be much wider than r²SCAN's, as it was by 1.5 to 2 eV in our tests of three dioxides.", "With spin–orbit coupling a gap in r²SCAN is usually too narrow, so it needn't be nearer the real one than the gap without.", "r²SCAN can choose the wrong magnetic order, or give one to a crystal that really has none."], "caution": "Some of these results are doubtful; see the notes after them.", "structure": {"cell": {"a": 9.151, "b": 5.865, "c": 7.885, "beta": 92.93}, "sites": [["K", "2a", 0, 0, 0], ["Np", "2c", 0, 0, 0.5], ["V", "4i", 0.3654, 0, 0.721], ["O", "4i", 0.2221, 0, 0.5631], ["O", "4i", 0.3025, 0, 0.9079], ["O", "8j", 0.0316, 0.253, 0.3058]], "relaxed_in": "r²SCAN", "starting_structure": "a calculated one from the Alexandria database"}, "values": {"electron_mass_mₑ": 1.9, "electron_masses_by_direction_mₑ": {"along a": 1.2, "along b": 1.3, "normal to the ab plane": "over 50"}, "electron_density_of_states_mass_mₑ": 2.2, "effective_density_of_conduction_states_at_300_K_per_cm3": 8.1e+19, "conduction_bottom_at": "zone-boundary point k = (0, 0, 0.5)", "distance_to_the_next_conduction_band_of_its_spin_eV": 0.23, "distance_to_the_conduction_bottom_of_the_other_spin_eV": 0.68, "hole_mass_mₑ": 30, "hole_masses_by_direction_mₑ": {"along b": 13, "at 16° from c": "over 50", "at 16° from the normal to the bc plane": "over 50"}, "hole_density_of_states_mass_mₑ": 13, "effective_density_of_valence_states_at_300_K_per_cm3": 1.1e+21, "valence_top_at": "Γ", "distance_to_the_next_valence_band_of_its_spin_eV": 0.39, "distance_to_the_valence_top_of_the_other_spin_eV": 1.48}, "ground_state": {"method": "r²SCAN", "program": "dft", "energy_above_hull_meV_per_atom": 24, "magnetic_order": "ferromagnetic", "kind_of_order_is_decided_in_this_method": false}, "notes_on_the_results": {"notes": ["The conduction band comes within 0.02 eV of its bottom at Γ too.", "Electrons, whose edge lies at the zone-boundary point k = (0, 0, 0.5): 1.25 mₑ along a, 1.29 along b and 4700 normal to the ab plane, with a harmonic mean of 1.90. Their band comes within 0.02 eV of that edge at Γ, where the gap counts as direct. Their density-of-states mass, that of one band with both spins which would hold as many carriers as all their valleys do, is 2.18 mₑ. At the edge's own wavevector, the next band of its spin lies 0.30 eV higher. Among the states within 0.1 eV of the edge, that vertical distance falls to about 0.23 eV. The other spin's edge lies about 0.68 eV higher.", "Holes, whose edge lies at Γ: 12.8 mₑ along b, 56 at 16° from c and 210 at 16° from the normal to the bc plane, with a harmonic mean of 29.7. Their density-of-states mass, that of one band with both spins which would hold as many carriers as all their valleys do, is 12.5 mₑ. At the edge's own wavevector, the next band of its spin lies 0.47 eV lower. Among the states within 0.1 eV of the edge, that vertical distance falls to about 0.39 eV. The other spin's edge lies about 1.48 eV lower.", "HSE06 puts the valence top at zone-boundary point k = (1, 0, −0.5), so the holes' masses may differ from these.", "The gap of these bands, 0.82 eV, is well under HSE06's, 2.81, so their edges may be other states than the real ones, or have other shapes.", "The remaining notes are on the crystal's structure and ground state.", "The magnetic order is undecided, since the lowest states are too close to rank with confidence."], "on_the_method": {"known_error": "We have no test on magnets or on bands as narrow as its holes', whose masses depend strongly on the functional, and whose real carriers often hop as small polarons."}}, "run_times": {"this_property": ["r²SCAN single point with band energies, 6 runs (12 atoms, 196 k-points, spin-polarised): from 31 s (bands at 1 k-point) to 57 s (bands at 320 k-points) on 16 vCPUs (Intel Xeon), summing to 4.4 min.", "BoltzTraP2, band interpolation and Boltzmann transport (12 atoms, 5 bands, 394 irreducible k-points): 8 s on 4 vCPUs (AMD EPYC).", "Together these used 71 vCPU-minutes."]}}